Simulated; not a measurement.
{"fragment": "CH3C(CH2)(CH3)N", "formula": "C4H8N", "face": "W(110)", "about": "Part of a network of reactions for the thermal atomic layer deposition of W on itself. The slab was cut from the crystal at rev-vdW-DF2's lattice (a = 3.172 Å), and is 6.7 Å thick, with its lowest 50% of atoms held. In rev-vdW-DF2's tests of this slab with Cl, CO and an adatom, a finer k-mesh than the energies' moved an energy of adsorption by up to 0.04 eV (2.1%), a wider cell (where the site was the same) by 0.010 eV (0.5%), and more held layers by 0.02 eV (0.8%), where the percentages are of those energies' mean size.", "method": "Plane-wave PAW DFT. rev-vdW-DF2 made the structures and vibrations, from starts that learned potentials proposed, and r²SCAN+rVV10, optB88-vdW and RPBE are single points on those structures. optB88-vdW is close kin to rev-vdW-DF2, so their agreement shows little, and RPBE has no dispersion, so it binds large fragments too weakly. A star marks what is adsorbed. Each fragment is alone in its cell on a clean face, where a film that grows is crowded and rough. Energies are electronic, with no zero-point energy unless they say so. The slab is W64, with its lowest 32 atoms held, in a cell of 1.14 nm² by 25 Å, with a dipole correction. Its k-mesh is 3×3 for structures and 3×3 for energies, which are extrapolated from a Gaussian smearing of 0.2 eV. Each energy had a search for lower electronic states. rev-vdW-DF2's also tested for a magnet, and the other methods have spin only where it found one. Free molecules and solids were relaxed in rev-vdW-DF2 too, in cells and meshes of their own, and each method has one cutoff for them and the slab. Atoms count as bonded within 1.22 times the sum of their covalent radii plus 0.1 Å, and hollows of different stacking aren't told apart. Wavenumbers are with the slab held still, so by the reduced mass the stretch of a bond to one of its atoms is too low, by up to about half where that atom is much the lighter.", "search": "The learned potential PET-MAD relaxed 112 starts, which were made by docking it at random sites. It then tried 96 changes to the lowest. Another learned potential relaxed 144 more starts. DFT relaxed 4 of the proposed structures.", "known_errors": ["Against 9 binding energies of H, O and small molecules on Ru, Rh and Ir, derived from measurements, the mean absolute error was 0.33 eV (29% of the mean size) in rev-vdW-DF2, 0.49 (43%) in r²SCAN+rVV10, 0.33 (29%) in optB88-vdW and 0.29 (25%) in RPBE. In rev-vdW-DF2, all of them were too strong. RPBE's error is mostly that of NH₃ and two alkanes, which it binds too weakly or not at all. In rev-vdW-DF2, 7 differences between them of over 0.2 eV (0.61 on average) were 25% off, and 100% had the right sign. So rev-vdW-DF2 missed our pass mark (0.2 eV and 25%, with differences under 50% off and 85% right in sign). Trends between faces are barely tested. No measured case had a halogen, a precursor or a large ligand, or was on Mo or a compound.", "A random 75 early fragments were searched again, about three times as hard and from another seed. In rev-vdW-DF2 that found a state over 0.1 eV lower (3% of a mean formation energy) in 6 of them, by at most 0.8 eV. The larger ones among them had had about 50 to 65 starts on PET-MAD, where later ones have 112."], "first_starts_that_became_something_else_on_PET-MAD": {"cyclo[C(CH3)2CH2N]*": 12, "CH3C(CH3)NCH2*": 6, "CH3C(CH3)NC* + 2 H*": 5, "cyclo[C(CH3)2CN]* + 2 H*": 3, "others": 3}, "formation_energy_eV": {"reaction": "4 CH4(g) + NH3(g) → CH3C(CH2)(CH3)N* + 5.5 H2(g)", "rev-vdW-DF2": 0.95, "r²SCAN+rVV10": 1.11, "optB88-vdW": 0.99, "RPBE": 2.91, "range": "1.96 eV, 132% of their mean size (0.16 eV without RPBE)", "signs": "agree"}, "in_rev-vdW-DF2": {"bonded": "C to 2 W; H to 1 W; N to 3 W", "bonds_to_the_slab_Å": {"C1–W(s)": [2.31, 2.45], "H3–W(s)": [2.08], "N13–W(s)": [2.04, 2.08, 2.18]}, "own_bonds_Å": {"C1–H3": 1.15, "C1–C4": 1.56, "C4–C5": 1.53, "C4–C9": 1.53, "C4–N13": 1.5}, "bader_charge_e": -1.33, "bader_charges_e": {"C1": -0.41, "C4": 0.33, "C5": 0.01, "C9": 0.01, "N13": -1.27}, "work_function_eV": {"clean": 5.02, "with_it": 4.38}, "d_band_centre_of_the_bonded_atoms_when_clean_eV": 0.0, "largest_move_of_a_slab_atom_Å": 0.11, "wavenumbers_cm-1": "87 124 142 222 229 246 277 345 396 421 499 521 541 623 768 864 904 946 969 1000 1081 1146 1167 1193 1338 1359 1364 1415 1418 1433 1439 2492 2915 2918 2954 2986 2988 3008 3015", "poses_and_their_eV_above_it_on_the_structures_mesh": [["C to 2 W; H to 1 W; N to 3 W", 0.0], ["C to 2 W; N to 3 W", 0.18], ["C to 1 W; N to 3 W", 0.36], ["C to 3 W; H to 1 W; C to 1 W; N to 3 W", 0.38]], "structure_Å": "C1 0.00 0.00 1.99; H2 0.79 0.49 2.58; H3 0.27 -1.11 2.09; C4 -1.44 0.17 2.56; C5 -1.89 -1.00 3.44; H6 -2.94 -0.87 3.74; H7 -1.79 -1.96 2.90; H8 -1.27 -1.05 4.35; C9 -1.58 1.48 3.33; H10 -1.21 2.34 2.75; H11 -2.64 1.67 3.57; H12 -1.01 1.43 4.27; N13 -2.22 0.20 1.29; W(s) 0.33 -1.46 0.05; W(s) -0.66 1.10 0.07; W(s) -2.51 -1.45 0.04; W(s) -3.49 1.20 0.05"}, "run_times": ["a search for a fragment's poses with the learned potential PET-MAD (77 atoms): 423 s on 16 vCPUs (AMD EPYC).", "relaxations with a learned potential, and not DFT (77 atoms): 14 s on one shared H100.", "rev-vdW-DF2 relaxation of a slab, 5 runs (64 to 77 atoms): 78 to 424 s each on 16 vCPUs (AMD EPYC, Intel Xeon).", "rev-vdW-DF2 single point on a slab, with a search for lower electronic states, 3 runs (64 to 77 atoms): 122 to 372 s each on 16 vCPUs (AMD EPYC, Intel Xeon).", "r²SCAN+rVV10 single point on a slab, with a search for lower electronic states, 2 runs (64 to 77 atoms): 151 to 197 s each on 16 vCPUs (AMD EPYC).", "optB88-vdW single point on a slab, with a search for lower electronic states, 2 runs (64 to 77 atoms): 45 to 68 s each on 16 vCPUs (AMD EPYC).", "RPBE single point on a slab, with a search for lower electronic states, 2 runs (64 to 77 atoms): 29 to 83 s each on 16 vCPUs (AMD EPYC, Intel Xeon).", "rev-vdW-DF2 force constants of an adsorbate by finite differences in the DFT code, 3 runs (77 atoms): 965 to 1,497 s each on 16 vCPUs (AMD EPYC, Intel Xeon)."]}